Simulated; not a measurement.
{"formula": "Cs2NaCrH6", "space_group": "P-3m1", "property": "band gap", "method": {"name": "HSE06, without phonons or spin–orbit coupling", "program": "dft", "known_error": "In our tests on 44 magnetic insulators of 3d metals, HSE06 missed the measured gap, mostly an edge of absorption, by 0.7 eV on average, and was usually too wide."}, "notes": ["Whether the gap is direct is judged in the zone of the magnetic cell, which is twice as large as the crystal's primitive cell and folds its bands.", "HSE06 can open a false gap in a magnetic chalcogenide, pnictide or intermetallic compound of V, Cr, Fe, Co or Ni that is really a metal, or make a real gap far too wide: in one of our tests three times the measured one.", "Excitations within a partly filled d shell can absorb light far below this gap.", "The remaining notes are on the crystal's structure and ground state.", "r²SCAN can choose the wrong magnetic order, or give one to a crystal that really has none."], "structure": {"cell": {"a": 6.353, "c": 5.611}, "sites": [["Cs", "2d", "1/3", "2/3", 0.2923], ["Na", "1a", 0, 0, 0], ["Cr", "1b", 0, 0, 0.5], ["H", "6i", 0.1294, 0.8706, 0.6837]], "relaxed_in": "r²SCAN", "starting_structure": "a calculated one from the Alexandria database"}, "values": {"band_gap_eV": 4.82, "gap_type": "direct", "least_direct_gap_eV": 4.82}, "ground_state": {"method": "r²SCAN", "program": "dft", "energy_above_hull_meV_per_atom": 0, "band_gap_eV": 3.26, "magnetic_order": "antiferromagnetic"}, "run_times": {"this_property": ["HSE06 single point with band energies (20 atoms, 18 k-points, bands at 5 k-points, spin-polarised): 54 s on 16 vCPUs (Intel Xeon)."]}}